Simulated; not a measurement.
{"formula": "MgMnCrS4", "space_group": "C2/c", "property": "magnetic ordering temperature, exchange couplings and magnons", "method": {"name": "r²SCAN fit to collinear orders' energies, with a classical Monte Carlo", "program": "The DFT code and UppASD 6.0.2", "known_error": "On insulators in our tests, it came within a quarter of the measured ordering temperature for 8 of 17, and was mostly too high."}, "notes": ["These values belong to the calculated collinear order, which may well not be the real one, and another order would have others.", "The couplings are from the energies of collinear orders, with the relaxed crystal held. 37 runs were made, in cells of up to 28 atoms. The k-meshes have 32 to 64 points.", "The model leaves out anisotropy, which can hold a collinear order against a small gain.", "The Curie–Weiss temperature is much rougher than an ordering temperature, and can have the wrong sign where couplings compete.", "A coupling's neighbours are the number of such pairs that an atom of its first site has, on average.", "For Cr, Mn, Fe and Ni, r²SCAN's couplings are about 1.2 to 2.2 times too strong (judging by Alaei et al., arXiv:2504.15764). Classical spins order too low, which partly hides that in the temperature.", "The remaining notes are on the crystal's structure and ground state.", "r²SCAN can choose the wrong magnetic order, or give one to a crystal that really has none."], "caution": "Some of these results are doubtful; see the notes after them.", "values": {"neel_temperature_K": null, "mean_field_temperature_K": null, "curie_weiss_temperature_K": 86, "model_keeps_the_order": false, "magnon_bandwidth_meV": null, "mean_spins_with_what_they_induce_μB": {"Mn": 4.0, "Cr": 3.0}, "chief_couplings": [{"pair": "Mn–Cr", "distance_Å": 3.55, "neighbours": 2, "spins": "opposed", "J_meV": -3.6}, {"pair": "Mn–Cr", "distance_Å": 3.67, "neighbours": 2, "spins": "parallel", "J_meV": 10.4}, {"pair": "Mn–Cr", "distance_Å": 6.14, "neighbours": 2, "spins": "parallel", "J_meV": 0.6}, {"pair": "Cr–Cr", "distance_Å": 3.6, "neighbours": 2, "spins": "opposed", "J_meV": 9.4}, {"pair": "Cr–Cr", "distance_Å": 7.11, "neighbours": 2, "spins": "parallel", "J_meV": -1.3}, {"pair": "Cr–Cr", "distance_Å": 7.21, "neighbours": 2, "spins": "parallel", "J_meV": -1.9}, {"pair": "Cr–Cr", "distance_Å": 7.34, "neighbours": 2, "spins": "parallel", "J_meV": -1.4}, {"pair": "Mn–Mn", "distance_Å": 3.65, "neighbours": 2, "spins": "opposed", "J_meV": -15.1}, {"pair": "Mn–Mn", "distance_Å": 6.24, "neighbours": 4, "spins": "opposed", "J_meV": 1.6}, {"pair": "Mn–Mn", "distance_Å": 7.21, "neighbours": 2, "spins": "parallel", "J_meV": 3.6}, {"pair": "Mn–Mn", "distance_Å": 7.29, "neighbours": 2, "spins": "parallel", "J_meV": 5.8}, {"pair": "Mn–Mn", "distance_Å": 7.34, "neighbours": 2, "spins": "parallel", "J_meV": 4.1}, {"pair": "Mn–Mn", "distance_Å": 7.34, "neighbours": 2, "spins": "parallel", "J_meV": 2.0}]}, "structure": {"cell": {"a": 9.916, "b": 10.181, "c": 7.207, "beta": 132.79}, "sites": [["Mg", "4e", 0, 0.378, 0.25], ["Mn", "4c", 0.25, 0.25, 0], ["Cr", "4a", 0, 0, 0], ["S", "8f", 0.0087, 0.2366, 0.99], ["S", "8f", 0.224, 0.0123, 0.9604]], "relaxed_in": "r²SCAN", "starting_structure": "a calculated one from the Materials Project"}, "ground_state": {"method": "r²SCAN", "program": "dft", "energy_above_hull_meV_per_atom": 46, "magnetic_order": "antiferromagnetic"}, "notes_on_the_results": {"notes": ["They are fitted to E = −Σ J e·e over pairs of unit vectors, so a positive J favours parallel spins. There are 22 couplings, out to 7.3 Å, which take in those of longer bonds. Of the couplings, 9 are too small to tell from none, and taken as none. The fit misses the energies by 0.52 meV per spin, where those energies span 36 meV per spin. So large a misfit could hide weak couplings that matter, so the results are rough.", "All of one atom's couplings add up to: Mn +83.9, Cr +1.18 meV. In such a sum each counts as positive where it favours this order. In the model, parallel spins lie 9.7 meV per spin above this order, with the structure held.", "Cooled in UppASD, the model ends in a spiral or canted state, 2.0 meV per spin below this order. That gain is 8.5% of the cooled state's energy. In that state the Cr–Cr pairs at 3.60 Å that are opposed in this order have a mean cosine of +0.23, and the Mn–Cr pairs at 3.67 Å that are parallel in this order have a mean cosine of +0.66.", "In a classical Monte Carlo (UppASD) the cooled state orders at 162 K, against 247 K in mean field. Since that state isn't the collinear order that was calculated, neither of its temperatures is given as a value.", "With the same couplings, quantum spins that all had one S would have mean-field and Curie–Weiss temperatures (S + 1)/S times as large as these classical ones. But the model's moments differ in size, and if the real spins do too, no such factor holds.", "The remaining notes are on the crystal's structure and ground state.", "The crystal's relaxation began in space group Imma with 14 atoms in the primitive cell, and didn't keep that symmetry.", "Against the structure on which the magnetic orders were first compared, the lowest one's relaxation strains the crystal by up to 4.0% and shifts atoms by up to 0.11 Å.", "Calculated moments can open a gap as narrow as this crystal's in one that is really a metal, as r²SCAN's do in TaSe₂, though a real gap may also be wider."]}, "run_times": {"this_property": ["r²SCAN single point, 35 runs (spin-polarised): from 11 s (14 atoms, 4×4×4 k-mesh) to 31 s (28 atoms, 32 k-points) on 16 vCPUs (AMD EPYC), summing to 11 min.", "r²SCAN single point, 2 runs (14 atoms, 4×4×4 k-mesh, spin-polarised): 23 to 25 s each on 4 vCPUs (AMD EPYC).", "UppASD, classical Heisenberg Monte Carlo temperature scan with the model's ground state (4 spins and 34 couplings per cell, supercells of some thousands of spins): 49 s on 16 vCPUs (AMD EPYC).", "Together these used 3.2 vCPU-hours."]}}